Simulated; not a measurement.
{"material": "amorphous Hf₀.₅Sc₀.₅O₁.₅N₀.₁₇ on GaN", "family": "amorphous insulators on GaN and silicon carbide", "design": {"channel": "GaN", "host": "Sc", "guest": "Hf", "share": 0.5, "nitrogen": 0.1}, "what": "one cell of amorphous Hf₀.₅Sc₀.₅O₁.₅N₀.₁₇", "formula": "Hf19Sc19N7O56", "method": "Quenched from the melt with the learned potential PET-MAD, which also gave the vibrations, and relaxed with its cell in r²SCAN (our DFT code). The gap with vibrations is from one snapshot, so its difference from the gap at rest is noisy. A gap is at Γ. It passes over one filled level for every 20 anions, and up to as many empty ones that are spread over fewer than ten atoms. The optical permittivity is from r²SCAN in VASP.", "check_against_measurements": {"summary": "Barriers for holes were compared with 18 photoemission values from three groups, mostly of simple oxides on GaN. A change of insulator within one group's values was 0.63 eV off, against 1.03 eV for predicting no change, but among the metal oxides alone it was hardly better than predicting no change. Barriers for electrons failed the same check (1.6 eV off, no better than no change), and oxynitrides, the interface's own dipole and the other properties are unchecked.", "properties": {"barrier for holes": {"bar": "missed, with an error in a change of 0.63 eV, where 0.5 was allowed and predicting no change gives 1.03", "least_change_taken_as_resolved": "0.65 eV"}}, "failed": {"barrier for electrons": "an error in a change of 1.63 eV, against a bar of 0.50 and 1.60 for predicting no change"}}, "known_limit": "Against 12 measured cases on GaN and SiC, ten of this method's conduction edges were within about 0.8 eV, as often high as low. MgO's was about 3 eV too low, and that of an oxide of Al and Ti 1.5 eV too high. So a change in the barrier for electrons between insulators was no better than predicting none.", "caveats": ["By our own rule, a cell is partly crystallised if its cations' strongest Bragg peak is over half a perfect crystal's. Glassy ones have 0.15 to 0.4 of it, and some lie between.", "The hybrid's gaps of these glasses can miss those of real films by about 2 eV either way. Silica's is 9.9 eV against a measured 8.9 (Afanas'ev and Stesmans, 2000), and MgO's barriers on GaN are 2.3 eV for holes and 0.1 for electrons, against a measured 1.2 and 2.8 (Supardan and colleagues, 2019)."], "quench_ps": 13.8, "partly_crystallised": false, "density_g_cm3": 6.677, "optical_permittivity_zz": 4.465, "gap_ev": {"r2scan": 3.741, "hse06": 4.771, "dielectric_dependent_pbe0": 5.293, "dielectric_dependent_pbe0_with_vibrations": 5.07}, "cations": {"Hf": {"anions_around": 6.0, "median_bond_angstrom": 2.09}, "Sc": {"anions_around": 5.842, "median_bond_angstrom": 2.115}}, "largest_force_left_ev_angstrom": 0.03, "structure_from_learned_potential": {"lattice_angstrom": [[10.928, 0.0, 0.0], [0.0, 10.928, 0.0], [0.0, 0.0, 10.928]], "sites_fractional": [["O", 0.3701, 0.7011, 0.0944], ["O", 0.8657, 0.5982, 0.658], ["O", 0.3366, 0.4177, 0.7637], ["O", 0.9792, 0.0831, 0.9266], ["Sc", 0.6949, 0.6548, 0.6419], ["O", 0.3707, 0.1753, 0.8221], ["O", 0.1346, 0.8519, 0.1821], ["O", 0.5837, 0.5627, 0.7619], ["N", 0.4154, 0.9304, 0.7492], ["Hf", 0.4968, 0.0364, 0.8801], ["Hf", 0.75, 0.4292, 0.4409], ["O", 0.8081, 0.4535, 0.0497], ["O", 0.4274, 0.2018, 0.2868], ["Hf", 0.5314, 0.9075, 0.6036], ["O", 0.1369, 0.5423, 0.2901], ["O", 0.6428, 0.3129, 0.5592], ["Hf", 0.8161, 0.963, 0.5656], ["O", 0.6667, 0.0929, 0.8411], ["O", 0.3974, 0.2747, 0.5504], ["O", 0.5589, 0.6555, 0.2546], ["Sc", 0.2434, 0.5515, 0.8727], ["Sc", 0.288, 0.1867, 0.4168], ["Sc", 0.5076, 0.8189, 0.1362], ["Hf", 0.1054, 0.216, 0.9591], ["O", 0.398, 0.9414, 0.2153], ["Hf", 0.7104, 0.2361, 0.7158], ["Sc", 0.828, 0.0024, 0.8583], ["Sc", 0.5593, 0.1621, 0.4624], ["O", 0.166, 0.5513, 0.0511], ["O", 0.1527, 0.2267, 0.5448], ["Sc", 0.8539, 0.328, 0.1602], ["N", 0.5998, 0.5464, 0.5007], ["O", 0.9872, 0.0273, 0.508], ["Sc", 0.7845, 0.7317, 0.0536], ["Hf", 0.5855, 0.224, 0.1793], ["O", 0.9671, 0.0207, 0.2018], ["Hf", 0.9645, 0.6119, 0.3067], ["Hf", 0.7797, 0.0029, 0.2097], ["Sc", 0.184, 0.6556, 0.5166], ["Sc", 0.3298, 0.1037, 0.1435], ["O", 0.1864, 0.0571, 0.0328], ["Hf", 0.4355, 0.3157, 0.9389], ["N", 0.945, 0.6699, 0.139], ["O", 0.0928, 0.8268, 0.8918], ["Sc", 0.2217, 0.406, 0.1808], ["Sc", 0.5042, 0.7288, 0.8568], ["Hf", 0.0476, 0.9313, 0.0333], ["Sc", 0.9639, 0.446, 0.6927], ["N", 0.4789, 0.1442, 0.0413], ["O", 0.7585, 0.1702, 0.1162], ["O", 0.812, 0.3707, 0.7899], ["O", 0.7129, 0.8116, 0.5354], ["O", 0.5306, 0.8817, 0.9696], ["O", 0.3477, 0.5551, 0.5442], ["O", 0.918, 0.4207, 0.3155], ["O", 0.8604, 0.1169, 0.7018], ["N", 0.1023, 0.2737, 0.781], ["O", 0.1628, 0.0217, 0.7184], ["O", 0.6119, 0.6433, 0.0013], ["O", 0.0557, 0.5427, 0.831], ["Sc", 0.0544, 0.3617, 0.4355], ["Hf", 0.4437, 0.5937, 0.3948], ["O", 0.5713, 0.3755, 0.0621], ["O", 0.5735, 0.3279, 0.8084], ["Sc", 0.6977, 0.483, 0.9012], ["O", 0.8425, 0.6389, 0.9031], ["O", 0.8702, 0.8793, 0.7244], ["Sc", 0.9663, 0.7178, 0.7752], ["O", 0.4235, 0.0336, 0.4826], ["O", 0.1772, 0.2864, 0.3097], ["O", 0.836, 0.9154, 0.3729], ["O", 0.382, 0.4818, 0.2557], ["O", 0.112, 0.728, 0.6664], ["O", 0.0851, 0.4962, 0.5459], ["O", 0.0214, 0.3364, 0.0691], ["O", 0.2819, 0.8293, 0.5528], ["O", 0.2984, 0.7141, 0.3425], ["O", 0.3241, 0.7015, 0.8191], ["O", 0.385, 0.4876, 0.9772], ["Hf", 0.2381, 0.8533, 0.7345], ["Hf", 0.0354, 0.9337, 0.3493], ["O", 0.6135, 0.7959, 0.7317], ["O", 0.6855, 0.3451, 0.2953], ["O", 0.5061, 0.8006, 0.4366], ["N", 0.6889, 0.8438, 0.1908], ["Hf", 0.6827, 0.758, 0.3583], ["O", 0.2023, 0.0211, 0.3623], ["Hf", 0.277, 0.2641, 0.6962], ["Hf", 0.2098, 0.6863, 0.1759], ["Sc", 0.4933, 0.4488, 0.6367], ["Hf", 0.3412, 0.8959, 0.3883], ["N", 0.6514, 0.055, 0.5876], ["O", 0.268, 0.2804, 0.0448], ["O", 0.8527, 0.9029, 0.014], ["O", 0.0457, 0.7547, 0.3997], ["Hf", 0.0405, 0.1319, 0.6623], ["O", 0.7956, 0.6138, 0.3812], ["O", 0.6503, 0.0941, 0.3109], ["Sc", 0.4937, 0.544, 0.1122], ["Sc", 0.9754, 0.5329, 0.0031], ["O", 0.8928, 0.3406, 0.5428]]}, "structure_after_r2scan": {"lattice_angstrom": [[10.962, 0.163, -0.128], [0.163, 10.861, -0.021], [-0.128, -0.021, 10.948]], "sites_fractional": [["O", 0.3652, 0.7028, 0.1], ["O", 0.8687, 0.5972, 0.6574], ["O", 0.3305, 0.4264, 0.7632], ["O", 0.9768, 0.0904, 0.9378], ["Sc", 0.6961, 0.6539, 0.6435], ["O", 0.3578, 0.18, 0.824], ["O", 0.1354, 0.8528, 0.1914], ["O", 0.5864, 0.5604, 0.7634], ["N", 0.4117, 0.948, 0.7345], ["Hf", 0.4967, 0.0403, 0.8749], ["Hf", 0.7542, 0.4265, 0.4401], ["O", 0.813, 0.4505, 0.0508], ["O", 0.4302, 0.2061, 0.2835], ["Hf", 0.5303, 0.9103, 0.599], ["O", 0.1366, 0.5376, 0.2925], ["O", 0.649, 0.3092, 0.5531], ["Hf", 0.815, 0.9598, 0.5672], ["O", 0.6684, 0.0881, 0.8418], ["O", 0.3986, 0.2729, 0.5518], ["O", 0.5603, 0.6549, 0.2549], ["Sc", 0.2411, 0.5642, 0.8736], ["Sc", 0.2913, 0.1807, 0.4177], ["Sc", 0.5039, 0.8206, 0.1304], ["Hf", 0.1098, 0.216, 0.955], ["O", 0.3959, 0.9439, 0.2147], ["Hf", 0.7057, 0.231, 0.7144], ["Sc", 0.8334, 0.0027, 0.8609], ["Sc", 0.5598, 0.1641, 0.4571], ["O", 0.1678, 0.5493, 0.0528], ["O", 0.1568, 0.2208, 0.5428], ["Sc", 0.8616, 0.3221, 0.1598], ["N", 0.6042, 0.5436, 0.5036], ["O", 0.9815, 0.0262, 0.5082], ["Sc", 0.7844, 0.7357, 0.0536], ["Hf", 0.589, 0.2293, 0.1769], ["O", 0.965, 0.0235, 0.2091], ["Hf", 0.9634, 0.6098, 0.3095], ["Hf", 0.7793, 0.0006, 0.2074], ["Sc", 0.1857, 0.652, 0.5202], ["Sc", 0.3376, 0.1103, 0.1382], ["O", 0.1899, 0.0563, 0.0344], ["Hf", 0.4338, 0.3224, 0.9335], ["N", 0.944, 0.6692, 0.1429], ["O", 0.0733, 0.8154, 0.9132], ["Sc", 0.2254, 0.4035, 0.1836], ["Sc", 0.5065, 0.7209, 0.8556], ["Hf", 0.0475, 0.9379, 0.0427], ["Sc", 0.9662, 0.4414, 0.6943], ["N", 0.4835, 0.148, 0.0372], ["O", 0.759, 0.1717, 0.117], ["O", 0.8063, 0.37, 0.7848], ["O", 0.7115, 0.8111, 0.5357], ["O", 0.5177, 0.8824, 0.9628], ["O", 0.3548, 0.5541, 0.5428], ["O", 0.9205, 0.4175, 0.3156], ["O", 0.8609, 0.1144, 0.7031], ["N", 0.0981, 0.2766, 0.7755], ["O", 0.1399, 0.0125, 0.73], ["O", 0.6119, 0.6471, 0.0045], ["O", 0.0547, 0.5406, 0.8348], ["Sc", 0.0605, 0.36, 0.4348], ["Hf", 0.4484, 0.5948, 0.3943], ["O", 0.5729, 0.3781, 0.0559], ["O", 0.5623, 0.3194, 0.796], ["Sc", 0.7066, 0.4868, 0.9023], ["O", 0.8386, 0.6355, 0.9035], ["O", 0.8653, 0.8746, 0.7273], ["Sc", 0.9703, 0.7158, 0.7783], ["O", 0.4257, 0.0317, 0.4705], ["O", 0.18, 0.2823, 0.308], ["O", 0.8343, 0.9086, 0.3721], ["O", 0.3846, 0.484, 0.2522], ["O", 0.119, 0.7241, 0.6743], ["O", 0.0922, 0.4916, 0.5509], ["O", 0.0266, 0.3356, 0.0681], ["O", 0.2805, 0.8292, 0.5492], ["O", 0.2957, 0.7101, 0.3454], ["O", 0.3255, 0.7138, 0.8233], ["O", 0.389, 0.4986, 0.9706], ["Hf", 0.2456, 0.8593, 0.7245], ["Hf", 0.0334, 0.9308, 0.3544], ["O", 0.6063, 0.7945, 0.7303], ["O", 0.6868, 0.3508, 0.2923], ["O", 0.5039, 0.7958, 0.4353], ["N", 0.6844, 0.8436, 0.1891], ["Hf", 0.6818, 0.759, 0.3571], ["O", 0.1966, 0.0184, 0.3718], ["Hf", 0.2731, 0.274, 0.693], ["Hf", 0.2079, 0.6836, 0.1791], ["Sc", 0.4959, 0.447, 0.6357], ["Hf", 0.3375, 0.8931, 0.3814], ["N", 0.6502, 0.0554, 0.5877], ["O", 0.2716, 0.2859, 0.0412], ["O", 0.8482, 0.9107, 0.0238], ["O", 0.0459, 0.7498, 0.4046], ["Hf", 0.036, 0.1359, 0.6564], ["O", 0.7949, 0.6117, 0.3807], ["O", 0.6539, 0.0971, 0.3093], ["Sc", 0.4954, 0.5457, 0.1125], ["Sc", 0.9782, 0.5309, 0.0064], ["O", 0.904, 0.3347, 0.5412]]}, "run_times": ["r²SCAN and HSE06 on the channel's crystal in our DFT code (4 atoms): 11 s on 16 vCPUs (Intel Xeon).", "melt, quench and vibrations of the glass with PET-MAD, 6 runs (101 atoms): 1,598 to 2,360 s each on 4 vCPUs (AMD EPYC).", "r²SCAN relaxation of the glass in our DFT code, 6 runs (101 atoms): 128 to 354 s each on 16 vCPUs (AMD EPYC, Intel Xeon).", "levels of the glass in our DFT code, once with HSE06 and twice with dielectric-dependent PBE0, 6 runs (101 atoms): 364 to 923 s each on 16 vCPUs (AMD EPYC, Intel Xeon).", "melt and quench of the insulator on the channel with PET-MAD, 10 runs (283 atoms): 677 to 1,950 s each on 16 vCPUs (AMD EPYC, Intel Xeon).", "r²SCAN relaxation of the stack in our DFT code, 10 runs (373 atoms): 375 to 1,369 s each on 16 vCPUs (AMD EPYC, Intel Xeon)."]}